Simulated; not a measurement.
{"formula": "TlAgBe2Cl6", "space_group": "C2/c", "property": "orbital make-up of the electronic states", "method": {"name": "r²SCAN, with Löwdin's projections of the states", "program": "our DFT code", "known_error": "In our tests on 61 crystals, our DFT code and VASP agreed within 0.05 eV on a centre and 1 point on a share nine times in ten, but another choice of orbitals often changes a share by 10 to 60% of itself, and typically moves a centre by 0.1 eV, or by 0.3 for an early metal's d and 0.7 for a metal's p."}, "notes": ["Our DFT code projects the states on free atoms' orbitals, made orthogonal by Löwdin's method, and our own script averages over energy, so counts and shares are approximate.", "A shell's centre is the mean energy of the middle 80% of its filled states, over all its element's atoms, and its marks are the means around their 10% and 90% points. Its count includes its share of the bonds, so a formally empty shell has one too.", "Energies are from the valence-band top, and states are counted down to −12 eV, or −17 for Tl 6s, Tl 6p and Cl 3p. A shell may have gaps between its marks, so its centre is a mean and needn't be a level. Weight in a distant band can pull a mark far out, and the centre too.", "The shares of the highest filled and the lowest empty state are means over any states that are degenerate with them. Those within 0.3 eV can differ, since a flatter band nearby can outweigh that state.", "These states are calculated without spin–orbit coupling, which would split Tl 6p.", "The remaining notes are on the crystal's structure and ground state.", "r²SCAN puts Cu's and Ag's filled d levels too high, so such a compound's gap is typically 1 to 2 eV too narrow, and can close.", "With spin–orbit coupling a gap in r²SCAN is usually too narrow, so it needn't be nearer the real one than the gap without."], "caution": "Some of these results are doubtful; see the notes after them.", "values": {"filled_shells": {"Tl 6s": {"electrons_per_atom": 2.0, "centre_eV": -3.16, "lower_mark_eV": -4.8, "upper_mark_eV": -0.8}, "Tl 6p": {"electrons_per_atom": 0.7, "centre_eV": null, "lower_mark_eV": null, "upper_mark_eV": -1.7}, "Ag 4d": {"electrons_per_atom": 9.9, "centre_eV": -1.48, "lower_mark_eV": -3.1, "upper_mark_eV": -0.3}, "Cl 3p": {"electrons_per_atom": 5.4, "centre_eV": -2.62, "lower_mark_eV": -4.6, "upper_mark_eV": -0.9}}, "shares_within_0.3_eV_of_the_valence_band_top_percent": {"Ag 4d": 49, "Cl 3p": 48, "the rest": 2}, "shares_within_0.3_eV_of_the_conduction_band_bottom_percent": {"Tl 6p": 44, "Cl 3p": 10, "the rest": 46}, "shares_of_the_highest_filled_state_percent": {"Cl 3p": 50, "Ag 4d": 47, "Tl 6s": 1, "the rest": 2}, "shares_of_the_lowest_empty_state_percent": {"Tl 6p": 38, "Cl 3p": 9, "Tl 6s": 1, "the rest": 52}}, "structure": {"cell": {"a": 12.531, "b": 11.703, "c": 6.547, "beta": 104.92}, "sites": [["Tl", "4e", 0, 0.2008, 0.25], ["Ag", "4e", 0, 0.6245, 0.25], ["Be", "8f", 0.2178, 0.0829, 0.7712], ["Cl", "8f", 0.1195, 0.4311, 0.1522], ["Cl", "8f", 0.1467, 0.0237, 0.009], ["Cl", "8f", 0.1663, 0.2423, 0.7017]], "relaxed_in": "r²SCAN", "starting_structure": "a calculated one from the Alexandria database"}, "ground_state": {"method": "r²SCAN", "program": "our DFT code", "energy_above_hull_meV_per_atom": 24, "magnetic_order": "none"}, "notes_on_the_results": {"notes": ["Part of Tl 6p lies far down, among the s bands, which pull its lower mark down to −15.1 eV, and can pull its centre too, which comes out at −4.54 eV, so neither is given as a value.", "The rest of the states lies in shells that aren't named, such as most elements' outer s, or in no orbital, as between the atoms. At the conduction-band bottom it is so large that the named shells are a poor description. Most metals' empty p shells aren't projected on, so their neighbours' counts and shares take in part of that weight."]}, "run_times": {"this_property": ["Our DFT code, r²SCAN single point with density of states (20 atoms, 36 k-points, 441-point k-mesh for the density of states): 23 s on 16 vCPUs (AMD EPYC)."]}}